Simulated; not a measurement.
{"formula": "ScVF6", "space_group": "Fm-3m", "property": "relaxed structure and formation energy", "method": {"name": "r²SCAN+U (U = 1 eV on V)", "program": "dft", "known_error": "On oxides and halides with a U in our tests, it missed measured formation enthalpies by 0.03 eV per atom and volumes by 1% on average. Its competing phases and elements may have used one too. Put on one zero, their energies agreed within 0.13 meV per atom in nine of ten, but about one magnetic run in fifty ended in another state."}, "notes": ["A learned potential took the relaxation's first steps, and DFT finished it. No distortion of lower symmetry was looked for, except any that an order of spins or orbitals brings, so the crystal may be unstable against one.", "The hull is built from a list of measured and predicted phases of these elements, in the same method. Most of those were relaxed by a learned potential and then loosely by DFT, which in a few left the potential's cell as it was.", "The energies of the metals with a U, and of O₂, F₂ and Cl₂, each have a shift that is fitted to measured formation enthalpies.", "In our tests on fluorides of Cr and Co, the method favoured the metal's higher valence by about 0.2 eV per metal atom, which bears on the energy above the hull.", "The formation energy is relative to hcp Sc (ferromagnetic in r²SCAN, unlike the real metal; the moments lower that metal by about 40 meV per Sc atom), V's fitted energy and F₂'s fitted energy.", "Our list of phases has no other structure of this formula, so none was compared.", "Its gap is called direct or indirect in the zone of the magnetic cell, which is twice as large as the crystal's primitive cell and folds its bands.", "In our tests on five chlorides and bromides, the gap in r²SCAN with a U was up to 1.5 eV too narrow. We have tested no fluoride, whose gap may be several eV too narrow.", "r²SCAN+U can choose the wrong magnetic order, or give one to a crystal that really has none."], "caution": "Some of these results are doubtful; see the notes after them.", "values": {"formation_energy_eV_per_atom": -3.726, "energy_above_hull_meV_per_atom": 6, "band_gap_eV": 1.76, "gap_is_direct": false, "least_direct_gap_eV": 1.88, "density_g_per_cm3": 2.83, "volume_Å3_per_atom": 15.4, "magnetic_order": "antiferromagnetic", "kind_of_order_is_decided_in_this_method": true, "net_moment_μB_per_formula_unit": 0.0, "dimensions_of_bonding": 3, "is_polar": false, "nearest_neighbours_Å": {"V–F": 1.94, "Sc–F": 2.01}, "neighbours": {"Sc": "6 F at 2.01 Å [ScF₆ octahedron]", "V": "6 F at 1.94 Å [VF₆ octahedron]", "F": "1 V at 1.94 Å and 1 Sc at 2.01 Å (V–F–Sc 180°)"}, "shortest_distances_of_other_pairs_Å": {"Sc–V": 3.95}, "lowest_mixture_of_other_formulas": [{"formula": "ScF3", "space_group": "Pm-3m", "share_of_atoms": 0.5, "formation_energy_eV_per_atom": -4.272, "structure_is_from": "the Materials Project"}, {"formula": "VF3", "space_group": "R-3c", "share_of_atoms": 0.5, "formation_energy_eV_per_atom": -3.192}], "energy_above_that_mixture_meV_per_atom": 6}, "structure": {"cell": {"a": 7.9}, "sites": [["Sc", "4a", 0, 0, 0], ["V", "4b", 0.5, 0.5, 0.5], ["F", "24e", 0.2547, 0, 0]], "relaxed_in": "r²SCAN+U (U = 1 eV on V)", "before_relaxation": {"source": "a calculated one, made by putting other elements into a structure from the Materials Project or the Crystallography Open Database and relaxing it with the learned potential PET-OMat", "space_group": "Fm-3m", "cell": {"a": 8.007}, "sites": [["Sc", "4a", 0, 0, 0], ["V", "4b", 0.5, 0.5, 0.5], ["F", "24e", 0.2538, 0, 0]]}}, "notes_on_the_results": {"notes": ["The lowest orders that were compared lie within 1 meV per magnetic atom of each other, so in this method the crystal would order only below about 10 K, if at all, unless other pairs of spins couple more strongly.", "Through its 6 F, Sc shares corners with 6 V. Through its 6 F, V shares corners with 6 Sc.", "Occupations of the d shells' natural orbitals, out of 1 for each spin, with U = 1 eV on V: V, majority 0.98 × 2, 0.19 × 2, 0.11 and minority 0.17 × 2, 0.08, 0.07 × 2.", "The electrons with a U may settle in several states, and this is the lowest that a search found in this cell. The orbitals with a U have less symmetry than the starting structure, and the atoms were free to follow."]}, "run_times": {"relaxation_and_ground_state": ["r²SCAN+U single point, 2 runs (8 atoms, 4×4×4 k-mesh): 6 s (light settings) and 7 s (spin-polarised) on 4 vCPUs (AMD EPYC).", "r²SCAN+U search for the lowest filling of the orbitals, 2 runs (spin-polarised, light settings): 8 s (16 atoms, 15 k-points) and 26 s (8 atoms, 3×3×3 k-mesh) on 4 vCPUs (AMD EPYC).", "r²SCAN+U single point, 8 runs (spin-polarised): from 8 s (8 atoms, 4×4×4 k-mesh) to 13 s (16 atoms, 24 k-points, light settings) on 4 vCPUs (AMD EPYC), summing to 86 s.", "r²SCAN+U relaxation, 2 runs (8 atoms, 4×4×4 k-mesh, spin-polarised): 13 s (6 steps) and 20 s (4 steps) on 4 vCPUs (AMD EPYC).", "r²SCAN+U relaxation, 3 runs (spin-polarised, 2 steps): from 8 s (8 atoms, 7×7×7 k-mesh) to 18 s (16 atoms, 200 k-points) on 16 vCPUs (AMD EPYC), summing to 37 s.", "r²SCAN+U single point with band energies, 2 runs (16 atoms, 200 k-points, spin-polarised): 22 s (bands at 51 k-points) and 38 s (bands at 90 k-points) on 16 vCPUs (AMD EPYC).", "Together these used 37 vCPU-minutes."]}}